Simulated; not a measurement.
{"title": "A matched pair for the selective deposition of Mo: MoO₂Cl₂, with Hacac as the inhibitor, on TiN(100) and on Al₂O₃", "precursor": "MoO₂Cl₂ [dichlorodioxomolybdenum]", "inhibitor": "Hacac [acetylacetone (enol)]", "co-reactant": "H₂ [hydrogen]", "series": ["Selective deposition: each precursor, after Hacac [acetylacetone (enol)], on two surfaces. The first is bare TiN(100), and the second is amorphous Al₂O₃ with 7.2 OH per nm²", "Selective deposition: MoO₂Cl₂ [dichlorodioxomolybdenum], after each inhibitor, on two surfaces. The first is bare TiN(100), and the second is amorphous Al₂O₃ with 7.2 OH per nm²"], "method": "Plane-wave PAW DFT, on periodic slabs. Learned potentials quenched any glass and proposed the poses and paths, and r²SCAN+rVV10 refined the lowest, so it gives the structures, bond lengths and charges. The other functionals' energies are single points on those structures, with hybrids only where the slab has a gap. A lower pose or path may exist, and only a few sorts of first reaction were searched. On a layer those were up to three sorts at what is left of the surface, and one attack on the inhibitor.", "known_errors": "Such calculations failed our test of whether they predict a measured selectivity. A kinetic rule, which we fixed beforehand, turned their energies into a call of growth on one surface, on the other, or with no selectivity. It was right for 22 of 50 published cases (44%), where always saying “no selectivity” is right for 25. Of the 25 selective cases it got 6 and had 3 backwards, and it called 9 of the other 25 selective. Where all the functionals agreed it was right for 19 of 38. On 24 further cases it got 11, as does that same guess. This tests the slabs, the energies and that rule together, and says nothing of any one energy's accuracy. The simpler comparisons of rates that are given here weren't tested themselves, and neither they nor the methods' agreement should be read as a forecast of whether or where a film grows. Each surface is one small, ideal patch, which is taken to stay as it is. A rate is that of the most reactive site that was found, however scarce, so a face with few such sites can seem as reactive as one with many. Steps, grain boundaries, dirt, later reactions, the precursor's decomposition in the gas and the growth of nuclei are left out, so a ratio of first steps' rates isn't a film's selectivity. This method's transition states missed our check against measurements: r²SCAN+rVV10 put 18 of 19, mostly of small molecules on silicon and metals, lower against the gas than experiments do, and was off by 0.38 eV on average (76% of their mean size, or 3.7 decades in a rate at 250 °C), and rev-vdW-DF2 by 0.30 eV (59%). A second check judged r²SCAN+rVV10's mean errors by pass marks that we fixed beforehand. Its measurements are mostly of small molecules, and its desorptions mostly of weakly bound ones, near 200 K. The 55 free-energy barriers to desorption from metals were 22% off, mostly too high, which passes, but is no better than guessing one value for all (rev-vdW-DF2 was 30% off, mostly too low, and misses). Without Au and Ag r²SCAN+rVV10's error is 32%, which would miss. The 31 on bare oxides and graphite were 18% off, which passes (rev-vdW-DF2 was 29% off, and misses). The 20 prefactors of desorption were 1.5 decades off, mostly too high, which only just passes, but is no better than guessing one value for all. The 16 free-energy barriers to a first reaction on metals were 26% off, mostly too low, which misses (rev-vdW-DF2 was 26% off, mostly too low, and misses). The 14 free-energy barriers to a layer's decomposition on metals were 51% off, mostly too high, which misses, and is no better than guessing one value for all (rev-vdW-DF2 was 50% off, and misses). The worst was four times too high, in a perfect layer that left its fragments no free site, and 3 more layers gave no value. The 10 chances that a precursor reacts at a collision were 4.2 decades off, too high in 8, which misses, and is no better than guessing one value for all (rev-vdW-DF2 was 4.0 decades off, too high in 8, and misses). About half of those references are our estimates from the dose that saturates a face, whereas the calculation is for its best site. The 12 chances that H₂ or CH₄ reacts at a collision with a metal were 1.6 decades off, too high in 12, which passes (rev-vdW-DF2 was 1.0 decades off, too high in 10, and passes). The 43 full layers' densities were 27% off, which misses. On metals the outcome was right for 42 of 43 molecules that react on heating, and 18 of 27 that leave whole, which misses. Another 5 of its slowest cases hadn't ended. No rate was checked for a precursor of Mo, Ru or Hf, on a native oxide, or for any precursor on a layer. The Al₂O₃ slab isn't in its lowest form. The values here count from the slab as it was prepared, unless they say otherwise.", "definitions": "Energies are electronic ones, in eV, with no zero-point term. A binding energy, a top and a reaction energy count from the surface and the molecule apart, and are negative where they lie lower. A reaction's top is its highest saddle, or what stands in for one, and its products may lie higher still. Its barrier is that top above the whole molecule's bound state, as it's given. No barrier was searched between that state and the gas or a path's start, so the desorption barrier is taken as the binding's size. A reaction's values are those of the site where its path was followed, and its product may lie lower at another. A table of the fastest reaction's rates takes each method's own fastest at each temperature. But on a layer each reaction's way in from the gas was followed too, and gives the top where it's the harder step. A layer's loss counts from the intact layer, with any co-reactant apart. It's that of one of the better-held molecules, so a weaker one may go sooner, and the last ones later. A method that has no value for it is given r²SCAN+rVV10's in the fates. Those and the uptakes are a freshly dosed layer's, before any co-reactant. A star marks what is bound to the surface, and ·H a molecule or ligand that has taken up a hydrogen.", "rates": {"about": "Rates are by transition-state theory, from each named method's energies on r²SCAN+rVV10's structures, with a value for each temperature. The spread is the range of the methods' logarithms. rev-vdW-DF2 and optB88-vdW are close kin, so their agreement shows little. Gases are ideal, with their translation, rigid rotation, symmetry number and spin. Calculated vibrations are r²SCAN+rVV10's harmonic ones, of the whole molecule and of the surface's light atoms that it engages. A small imaginary one counts as real, and any under 50 cm⁻¹ is raised to that. Vibrations from the clean face are r²SCAN+rVV10's harmonic ones for the same sort of state without the inhibitor, so they leave out any entropy that crowding takes. Estimated vibrations come from a rule of ours, which turns a gas's rigid motions into soft vibrations and is fitted to calculated ones, so their prefactors are only typical ones. On 919 calculated states, most of them outside that fit, it misses the free energy's thermal part by 12% on average (about 13-fold in a rate at 280 °C), and by far more with bulky ligands, so it's shifted to match a like calculated state where there is one. Every site is taken to cover 0.2 nm², to match the calculated one, to ignore its neighbours and to trap each molecule that strikes it while it's empty. Desorption follows from that by detailed balance. “At once” marks a constant over kT/h, about 10¹³ s⁻¹, where this theory fails and no spread is given. A reaction's rate is how fast an unreacted site is converted for good, if that were its only reaction. A product can fall back until its by-product leaves, or until a further step uses it up, which is assumed to take a second. Only the time that a site spends unreacted is counted, unless a reaction's note says otherwise, so a rate can exceed that step's. A layer's group that leaves as a molecule counts as lost only once it's in the gas. An H atom that splits off an arriving molecule on a metal is assumed not to return. The rate includes the wait for a molecule, so it can't exceed the collisions, and methods that all reach that limit may still differ on the barrier. Tunnelling, other conformers and a weakly bound molecule's free gliding are left out, so the spread isn't the whole error. These are single steps on an ideal face, and not rates of growth.", "celsius": [250, 400, 550], "pressures_Pa": {"precursor": 10, "inhibitor": 100, "co-reactant": 100}}, "surfaces": {"TiN(100)": {"is": "bare TiN(100)", "work_function_eV": {"r²SCAN+rVV10": 2.79}}, "Al₂O₃": {"is": "amorphous Al₂O₃ with 7.2 OH per nm²", "note": "This is one patch of 1.1 nm² of one glass, whose sites differ from each other and from other patches'.", "slab's_band_edges_from_the_vacuum_eV": {"r²SCAN+rVV10": {"highest_filled": -6.72, "lowest_empty": -2.14}, "HSE06-D3(BJ)": {"highest_filled": -7.6, "lowest_empty": -1.92}}}}, "precursor_on_the_clean_surfaces": {"TiN(100)": {"cell": "1.16 nm², 104 atoms before the gas, 3×3 k-points and 540 eV", "whole_molecule": {"held_by": "2 bonds between its O and the face's Ti, 1 bond between its Mo and the face's N and 2 bonds between its Cl and the face's Ti", "shortest_distances_Å": {"its O to the face's Ti": 1.91, "its Mo to the face's N": 2.03, "its Cl to the face's Ti": 2.45}, "its_most_stretched_bond": "Mo–Cl, by 13%", "bader_charge_of_the_bound_molecule_e": -1.6, "binding_energy_eV": {"r²SCAN+rVV10": -4.87, "rev-vdW-DF2": -4.16, "optB88-vdW": -4.36, "spread": "0.71 eV (15%)"}, "vibrations": "calculated", "desorption": {"log10_prefactor_per_second_at_400_C": 18.5, "log10_rate_constant_per_second": {"r²SCAN+rVV10": [-27.1, -16.9, -10.5], "rev-vdW-DF2": [-20.3, -11.6, -6.1], "optB88-vdW": [-22.2, -13.1, -7.4], "spread": [6.8, 4.4]}}}, "fastest_reaction_by_r²SCAN+rVV10_at_400_C": {"equation": "MoO₂Cl₂ → MoO₂Cl* + Cl*", "doubts": ["Some of these results are doubtful; see the notes after them."], "sort": "scission of its Mo–Cl bond", "lengths_at_its_top_Å": {"Mo–Cl, parting": 4.0}, "bader_charge_of_the_gas's_atoms_at_its_end_e": -1.69, "reaction_energy_eV": {"r²SCAN+rVV10": -4.26, "rev-vdW-DF2": -3.53, "optB88-vdW": -3.77, "spread": "0.73 eV (17%)"}, "vibrations": "calculated", "log10_prefactor_per_second_at_400_C": 12.6, "notes_on_the_results": {"doubts": ["By r²SCAN+rVV10 at 400 °C its product mostly falls back, so its rate rests on the assumed further step, and would be higher if that is quicker."]}}}, "Al₂O₃": "It isn't given here."}, "inhibitor_on_the_clean_surfaces": {"TiN(100)": {"cell": "1.16 nm², 104 atoms before the gas, 3×3 k-points and 540 eV", "whole_molecule": {"held_by": "2 bonds between its O and the face's Ti and 1 bond between its C and the face's Ti", "shortest_distances_Å": {"its O to the face's Ti": 1.99, "its C to the face's Ti": 2.27}, "its_most_stretched_bond": "C–O, by 14%", "bader_charge_of_the_bound_molecule_e": -1.17, "binding_energy_eV": {"r²SCAN+rVV10": -2.19, "rev-vdW-DF2": -1.7, "optB88-vdW": -1.95, "spread": "0.49 eV (22%)"}, "vibrations": "calculated", "desorption": {"log10_prefactor_per_second_at_400_C": 19.6, "log10_rate_constant_per_second": {"r²SCAN+rVV10": [-0.6, 4.0, 6.8], "rev-vdW-DF2": [4.1, 7.6, 9.7], "optB88-vdW": [1.8, 5.8, 8.3], "spread": [4.7, 3.6, 2.9]}}}, "fastest_reaction_by_r²SCAN+rVV10_at_400_C": {"equation": "Hacac → acac* + H*, by O–H scission, with the H going to the face's N", "doubts": ["Some of these results are doubtful; see the notes after them."], "sort": "scission of its O–H bond at the face's N", "lengths_at_its_top_Å": {"O–H, parting": 1.14, "H–N, forming": 1.37}, "bader_charge_of_the_gas's_atoms_at_its_end_e": -0.5, "vibrations": "calculated", "log10_prefactor_per_second_at_400_C": 14.4, "notes_on_the_results": {"doubts": ["By r²SCAN+rVV10 at 400 °C its H could return within a second, so its rate holds only if that H is carried off."]}}, "other_reactions": [{"equation": "Hacac → C₅H₇O₂* + H*, by C–H scission, with the H going to the face's N", "notes_on_the_results": {"doubts": ["At 400 °C its product mostly falls back."]}}]}, "Al₂O₃": {"cell": "1.11 nm², 111 atoms before the gas, 1×1 k-points and 540 eV", "whole_molecule": {"held_by": "1 bond between its O and the face's Al and 1 hydrogen bond between its O and the face's H", "shortest_distances_Å": {"its O to the face's Al": 1.96, "its O to the face's H": 1.96}, "bader_charge_of_the_bound_molecule_e": -0.01, "binding_energy_eV": {"r²SCAN+rVV10": -1.44, "rev-vdW-DF2": -1.28, "optB88-vdW": -1.52, "HSE06-D3(BJ)": -1.39, "ωB97M-V": -1.5, "spread": "0.24 eV (17%)"}, "vibrations": "calculated", "desorption": {"log10_prefactor_per_second_at_400_C": 18.6, "log10_rate_constant_per_second": {"r²SCAN+rVV10": [6.1, 8.9, 10.7], "rev-vdW-DF2": [7.7, 10.1, 11.7], "optB88-vdW": [8.3, 10.2], "HSE06-D3(BJ)": [6.6, 9.3, 11.0], "ωB97M-V": [5.6, 8.5, 10.3]}}}, "fastest_reaction_by_r²SCAN+rVV10_at_400_C": {"equation": "OH* + Hacac → acac* + H₂O", "sort": "condensation of its O–H with the face's O–H group", "lengths_at_its_top_Å": {"O–H, parting": 1.65, "H–O, forming": 0.99, "Al–O, forming": 2.44}, "reaction_energy_with_the_by_product_in_the_gas_eV": {"r²SCAN+rVV10": -0.27, "rev-vdW-DF2": -0.13, "optB88-vdW": -0.3, "HSE06-D3(BJ)": -0.29, "ωB97M-V": -0.36, "spread": "0.23 eV (85%)"}, "the_same_with_the_product_settled_to_a_lower_form_which_the_rates_do_not_use_eV": {"r²SCAN+rVV10": -0.67, "rev-vdW-DF2": -0.56, "optB88-vdW": -0.74, "HSE06-D3(BJ)": -0.71, "ωB97M-V": -0.78, "spread": "0.22 eV (33%)"}, "desorption_barrier_of_the_by_product_eV": {"r²SCAN+rVV10": 0.91, "rev-vdW-DF2": 0.77, "optB88-vdW": 0.84, "HSE06-D3(BJ)": 0.76, "ωB97M-V": 0.88, "spread": "0.15 eV (16%)"}, "vibrations": "calculated", "log10_prefactor_per_second_at_400_C": 13.1}, "other_reactions": [{"equation": "Hacac → acac* + H*, by O–H scission", "doubts": ["Some of these results are doubtful; see the notes after them."], "notes_on_the_results": {"doubts": ["At 400 °C its product mostly falls back.", "Another proposed path, which might be lower, came to nothing in DFT.", "Its reaction energy is that of a lower form of the product, to which no way was calculated."]}}]}}, "inhibitor_layers": {"TiN(100)": {"form": "a layer of C₅H₇O₂ from Hacac, held by O–Ti bonds (Hacac → C₅H₇O₂* + ½ H₂)", "doubts": ["Some of these results are doubtful; see the notes after them."], "molecules_in_the_cell": 6, "molecules_per_nm2": 3.4, "height_Å": 5.0, "bonds_to_the_face": {"O–Ti": {"for_each_molecule": 2.0, "mean_Å": 1.98}}, "share_of_the_face_hidden_from_above": 0.95, "widest_opening_from_above_Å": 0.7, "widest_opening_with_one_missing_Å": 2.2, "energy_of_adding_the_first_eV": {"r²SCAN+rVV10": -2.22, "rev-vdW-DF2": -1.87, "optB88-vdW": -2.12, "spread": "0.35 eV (16%)"}, "loss_by_H₂": {"equation": "C₅H₇O₂* + H₂ → Hacac + H*", "reaction_energy_with_the_by_product_in_the_gas_eV": {"r²SCAN+rVV10": 2.23, "rev-vdW-DF2": 1.91, "optB88-vdW": 2.25, "spread": "0.34 eV (15%)"}, "vibrations": "calculated", "log10_rate_per_molecule_per_second": {"r²SCAN+rVV10": [-11.6, -6.8, -4.0], "rev-vdW-DF2": [-9.2, -6.4, -4.7], "optB88-vdW": [-11.8, -7.1, -4.7], "spread": [2.6, 0.7, 0.7]}}, "notes_on_the_results": {"doubts": ["The program warned of the cell with 3 molecules (density in vacuum).", "The program warned of the cell with 4 molecules (density in vacuum).", "The program warned of the cell with 5 molecules (density in vacuum).", "The program warned of the cell with 7 molecules (density in vacuum).", "The program warned of the layer with a hole (density in vacuum)."]}}, "Al₂O₃": {"form": "a layer of C₅H₇O₂ from Hacac, held by O–Al bonds, in place of some of the face's OH (Hacac + OH* → C₅H₇O₂* + H₂O)", "molecules_in_the_cell": 4, "molecules_per_nm2": 3.6, "height_Å": 4.0, "bonds_to_the_face": {"O–Al": {"for_each_molecule": 2.0, "mean_Å": 1.92}}, "hydrogen_bonds": {"the face's O–H to its O": {"for_each_molecule": 0.5, "mean_Å": 2.01}}, "share_of_the_face_hidden_from_above": 0.92, "widest_opening_from_above_Å": 2.2, "widest_opening_with_one_missing_Å": 2.4, "face's_protons_left_in_the_cell": {"O–H": 4}, "energy_of_adding_the_first_eV": {"r²SCAN+rVV10": -0.67, "rev-vdW-DF2": -0.56, "optB88-vdW": -0.74, "HSE06-D3(BJ)": -0.71, "ωB97M-V": -0.78, "spread": "0.22 eV (33%)"}, "loss_by_heat": {"equation": "C₅H₇O₂* + H* → Hacac", "doubts": ["Some of these results are doubtful; see the notes after them."], "reaction_energy_with_the_by_product_in_the_gas_eV": {"r²SCAN+rVV10": 1.17, "rev-vdW-DF2": 1.03, "optB88-vdW": 1.34, "HSE06-D3(BJ)": 0.94, "ωB97M-V": 1.32, "spread": "0.40 eV (34%)"}, "vibrations": "calculated", "log10_rate_per_molecule_per_second": {"r²SCAN+rVV10": [3.4, 5.6, 7.0], "rev-vdW-DF2": [2.9, 5.2, 6.7], "optB88-vdW": [2.8, 5.2, 6.7], "HSE06-D3(BJ)": [4.0, 6.1, 7.4], "ωB97M-V": [2.9, 5.2, 6.7], "spread": [1.2, 0.9, 0.7]}, "notes_on_the_results": {"doubts": ["The layer is crowded, in that its weakest molecule gains 0.7 eV less than a lone one in r²SCAN+rVV10. Any one molecule's loss can relieve that, so a fast loss may only thin the layer."]}}, "loss_by_H₂": {"equation": "C₅H₇O₂* + H₂ → Hacac + H*", "doubts": ["Some of these results are doubtful; see the notes after them."], "reaction_energy_with_the_by_product_in_the_gas_eV": {"r²SCAN+rVV10": 2.18, "rev-vdW-DF2": 1.85, "optB88-vdW": 2.22, "HSE06-D3(BJ)": 1.83, "ωB97M-V": 2.35, "spread": "0.52 eV (24%)"}, "vibrations": "calculated", "log10_rate_per_molecule_per_second": {"r²SCAN+rVV10": [-13.4, -9.6, -7.2], "rev-vdW-DF2": [-13.2, -9.5, -7.1], "optB88-vdW": [-13.5, -9.7, -7.3], "HSE06-D3(BJ)": [-12.9, -9.2, -6.9], "ωB97M-V": [-13.3, -9.5, -7.1], "spread": [0.6, 0.5, 0.4]}, "notes_on_the_results": {"doubts": ["The layer is crowded, in that its weakest molecule gains 0.7 eV less than a lone one in r²SCAN+rVV10. Any one molecule's loss can relieve that, so a fast loss may only thin the layer."]}}}}, "precursor_on_a_full_layer": {"TiN(100)": {"cell": "1.78 nm², with 244 atoms in the slab and its layer, 2×2 k-points and a cutoff of 540 eV", "doubts": ["Some of these results are doubtful; see the notes after them."], "not_searched": ["The products of an attack at the O that anchors the inhibitor, with a ligand going to the face's Ti didn't keep their bonds as DFT relaxed them."], "whole_molecule": {"held_by": "the charge that it has traded with the surface, with no bond or hydrogen bond, going by distances", "shortest_distances_Å": {"its O to an inhibitor's H": 2.27}, "height_of_its_Mo_above_the_undisturbed_layer's_highest_heavy_atom_Å": 2.8, "bader_charge_of_the_bound_molecule_e": -0.67, "binding_energy_eV": {"r²SCAN+rVV10": -1.09, "rev-vdW-DF2": -0.88, "optB88-vdW": -1.07, "spread": "0.21 eV (19%)"}, "vibrations": "estimated", "desorption": {"log10_prefactor_per_second_at_400_C": 16.4, "log10_rate_constant_per_second": {"r²SCAN+rVV10": [7.3, 9.3, 10.6], "rev-vdW-DF2": [9.3, 11.0, 11.9], "optB88-vdW": [7.5, 9.5, 10.8], "spread": [2.0, 1.7, 1.3]}}}, "fastest_reaction_by_r²SCAN+rVV10_at_400_C": {"equation": "MoO₂Cl₂ → MoO₂Cl* + Cl*", "doubts": ["Some of these results are doubtful; see the notes after them."], "sort": "scission of its Mo–Cl bond", "lengths_at_its_top_Å": {"Mo–Cl, parting": 3.45}, "reaction_energy_eV": {"r²SCAN+rVV10": -1.07, "rev-vdW-DF2": -0.62, "optB88-vdW": -0.87, "spread": "0.45 eV (42%)"}, "vibrations": "from the clean face and estimated", "log10_prefactor_per_second_at_400_C": 10.5, "notes_on_the_results": {"doubts": ["By r²SCAN+rVV10 at 400 °C its product mostly falls back, so its rate rests on the assumed further step, and would be higher if that is quicker."]}}, "notes_on_the_results": {"doubts": ["The bound precursor is partly or wholly an ion, with no bond to the face or the layer. Such ions repel, so this binding holds only for about one to a cell, and doesn't show that they would fill the sites. No hybrid checked that transfer of charge, which semilocal functionals tend to overstate."]}}, "Al₂O₃": {"note": "These take the layer as given, though r²SCAN+rVV10 doesn't show it to stay at 250 or 400 or 550 °C.", "cell": "1.11 nm², with 159 atoms in the slab and its layer, 1×1 k-points and a cutoff of 540 eV", "whole_molecule": {"held_by": "no bond or hydrogen bond, going by distances", "shortest_distances_Å": {"its Mo to an inhibitor's H": 3.18}, "height_of_its_Mo_above_the_undisturbed_layer's_highest_heavy_atom_Å": 1.3, "bader_charge_of_the_bound_molecule_e": -0.1, "binding_energy_eV": {"r²SCAN+rVV10": -0.42, "rev-vdW-DF2": -0.35, "optB88-vdW": -0.53, "HSE06-D3(BJ)": -0.46, "spread": "0.18 eV (43%)"}, "vibrations": "estimated", "desorption": {"log10_rate_constant_per_second": {"r²SCAN+rVV10": ["at once", "at once", "at once"], "rev-vdW-DF2": ["at once", "at once", "at once"], "optB88-vdW": [12.7, "at once", "at once"], "HSE06-D3(BJ)": ["at once", "at once", "at once"]}}}, "fastest_reaction_by_r²SCAN+rVV10_at_400_C": {"equation": "O–H* + MoO₂Cl₂ → O–MoO₂Cl* + HCl", "doubts": ["Some of these results are doubtful; see the notes after them."], "sort": "exchange of its Cl with the face's O–H", "lengths_at_its_top_Å": {"O–H, parting": 1.35, "H–Cl, forming": 1.45, "Mo–O, forming": 1.92}, "reaction_energy_with_the_by_product_in_the_gas_eV": {"r²SCAN+rVV10": 0.87, "rev-vdW-DF2": 1.01, "optB88-vdW": 0.83, "HSE06-D3(BJ)": 0.77, "spread": "0.24 eV (28%)"}, "desorption_barrier_of_the_by_product_eV": {"r²SCAN+rVV10": 0.37, "rev-vdW-DF2": 0.3, "optB88-vdW": 0.37, "HSE06-D3(BJ)": 0.23, "spread": "0.14 eV (38%)"}, "vibrations": "calculated and estimated", "log10_prefactor_per_second_at_400_C": 12.1, "notes_on_the_results": {"doubts": ["Other bonds changed too, or an inhibitor was pushed up, and the energies include that."]}}}}, "precursor_on_a_layer_with_one_molecule_missing": {"TiN(100)": {"cell": "1.78 nm², with 230 atoms in the slab and its layer, 2×2 k-points and a cutoff of 540 eV", "doubts": ["Some of these results are doubtful; see the notes after them."], "not_searched": ["No further reaction was searched, since in the learned potential the precursor reacts freely with the face itself."], "whole_molecule": {"held_by": "the charge that it has traded with the surface, with no bond or hydrogen bond, going by distances", "shortest_distances_Å": {"its Cl to an inhibitor's H": 2.69}, "height_of_its_Mo_above_the_undisturbed_layer's_highest_heavy_atom_Å": 1.7, "bader_charge_of_the_bound_molecule_e": -0.71, "binding_energy_eV": {"r²SCAN+rVV10": -1.14, "rev-vdW-DF2": -0.86, "optB88-vdW": -1.07, "spread": "0.28 eV (25%)"}, "vibrations": "estimated", "desorption": {"log10_prefactor_per_second_at_400_C": 16.4, "log10_rate_constant_per_second": {"r²SCAN+rVV10": [6.8, 9.0, 10.3], "rev-vdW-DF2": [9.5, 11.1, 12.0], "optB88-vdW": [7.5, 9.5, 10.7], "spread": [2.7, 2.1, 1.7]}}}, "notes_on_the_results": {"doubts": ["The whole precursor binds more strongly once it has entered between the inhibitors, which is listed as a reaction.", "The bound precursor is partly or wholly an ion, with no bond to the face or the layer. Such ions repel, so this binding holds only for about one to a cell, and doesn't show that they would fill the sites. No hybrid checked that transfer of charge, which semilocal functionals tend to overstate."]}}, "Al₂O₃": {"note": "These take the layer as given, though r²SCAN+rVV10 doesn't show it to stay at 250 or 400 or 550 °C.", "cell": "1.11 nm², with 147 atoms in the slab and its layer, 1×1 k-points and a cutoff of 540 eV", "doubts": ["Some of these results are doubtful; see the notes after them."], "whole_molecule": {"held_by": "hydrogen bonding of its O to the face's H", "shortest_distances_Å": {"its O to the face's H": 2.24}, "height_of_its_Mo_above_the_undisturbed_layer's_highest_heavy_atom_Å": 0.5, "bader_charge_of_the_bound_molecule_e": -0.01, "binding_energy_eV": {"r²SCAN+rVV10": -0.39, "rev-vdW-DF2": -0.3, "optB88-vdW": -0.47, "HSE06-D3(BJ)": -0.47, "spread": "0.17 eV (44%)"}, "vibrations": "estimated", "desorption": {"log10_rate_constant_per_second": {"r²SCAN+rVV10": ["at once", "at once", "at once"], "rev-vdW-DF2": ["at once", "at once", "at once"], "optB88-vdW": ["at once", "at once", "at once"], "HSE06-D3(BJ)": ["at once", "at once", "at once"]}}}, "notes_on_the_results": {"doubts": ["The whole precursor also has a lower state between the inhibitors. In r²SCAN+rVV10 it lies at -1.23 eV from the gas, and a held structure on that way in at -0.19. The rates don't wait in it, and so may be too high where it's cool.", "D3's coefficients for Mo switch near these structures, by a step of about 0.13 eV for each such atom, so HSE06-D3(BJ)'s values are less sure."]}}}, "comparison": {"about": "These are calculated steps on ideal slabs, and no forecast of whether or where a film grows, even where the methods agree. A rule that we built on such steps called 22 of 50 published cases of selective deposition rightly (44%), where always saying “no selectivity” gets 25. What follows comes from the same states as the rates above. The precursor's uptake is how often an empty site gains it for at least a second. Where the bound molecule stays that long, every collision is assumed to count, less any that a calculated saddle before that state turns back. Otherwise it's the collisions times the chance of its likeliest reaction that leaves its central atom there. It has a range where a product can fall back or carry that atom off, or where the whole molecule, if it ignored its neighbours, would fill most sites but leaves within a second, as the further step that uses that state up takes a second or no time. Where r²SCAN+rVV10 has a by-product leave within that second, its calculated exit is the further step, and gives no range. By our own criterion the inhibitor stays where a lone molecule takes the layer's form within 100 s at 100 Pa, and then can't return to the gas within a second. A form that loses an H to a metal, or an acidic one to a bare metallic nitride's N or a metal's adsorbed O (whose hop to the metal is assumed), stays instead unless it's over 0.2 eV uphill in free energy, with that H adsorbed or gone as H₂ at 0.1 Pa, and always where we lack the H's energy. The layer is then taken to be complete, unless heat removes one of its molecules, or takes one over the top of a scission on a metal (other than a β hydrogen's), within a second, which may only thin it, and the precursor then has no rate. Nor has it where a form that wouldn't last crosses such a top, or loses one of two fragments other than H, sooner than it returns to the gas. Otherwise, where no form stays the surface is taken to be clean, though a few molecules may still break there, and where only another form does, whose layer wasn't calculated, the precursor has no rate. A layer is full by our own cut-off on what a further molecule gains, and a missing molecule's site is as it was before the inhibitor came. Further bonds, cross-links and reactions of a molecule's leftover ligands are left out, and only a few sorts of loss were searched. A form that has given off a by-product is assumed not to return, though on a hydroxylated oxide it might, by taking a neighbouring OH's proton.", "the_inhibitor's_fate": {"TiN(100)": {"note": "These leave out its decomposition, which has no calculated rate.", "r²SCAN+rVV10": ["stays unless it decomposes", "stays unless it decomposes", "stays unless it decomposes"], "rev-vdW-DF2": ["stays unless it decomposes", "stays unless it decomposes", "stays unless it decomposes"], "optB88-vdW": ["stays unless it decomposes", "stays unless it decomposes", "stays unless it decomposes"]}, "Al₂O₃": {"r²SCAN+rVV10": ["thins or decomposes", "thins or decomposes", "thins or decomposes"], "rev-vdW-DF2": ["thins or decomposes", "thins or decomposes", "thins or decomposes"], "optB88-vdW": ["thins or decomposes", "thins or decomposes", "thins or decomposes"], "HSE06-D3(BJ)": ["thins or decomposes", "thins or decomposes", "thins or decomposes"], "ωB97M-V": ["thins or decomposes", "thins or decomposes", "thins or decomposes"]}}, "at_400_C": {"the inhibitor": "By r²SCAN+rVV10, on TiN(100) the inhibitor stays unless it decomposes, and on Al₂O₃ it thins or decomposes. On TiN(100) the layer's form lasts only if the H that it loses is carried off. On TiN(100) no rate is given for the layer's loss by heat. On Al₂O₃ heat removes a better-held molecule of the layer in about 10^-6 s (C₅H₇O₂* + H* → Hacac, +1.2 eV). What that leaves can differ from the calculated gap."}}, "run_times": {"about": "Measured hours of all the calculations that this pair draws on, most of which other records share. A card is a GPU.", "programs": ["dft", "dft", "PET-MAD-S 1.6.0", "dft-python", "simple-dftd3 1.7"], "r²SCAN+rVV10": {"core_hours": 1514.39}, "rev-vdW-DF2": {"core_hours": 124.2}, "optB88-vdW": {"core_hours": 153.5}, "HSE06-D3(BJ)": {"core_hours": 2.11, "card_hours": 0.19}, "ωB97M-V": {"core_hours": 2.44, "card_hours": 0.17}, "searches, and other runs": {"core_hours": 609.12, "card_hours": 0.25}}}